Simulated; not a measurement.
{"formula": "SiC", "space_group": "P6_3mc", "property": "a calculation that gave no result", "of": {"calculation": "a search for hops in a learned potential", "settings": {"ion": "C", "by": "interstitial"}}, "method": {"name": "a search for hops in a learned potential, for the crystal as relaxed in r²SCAN", "program": "UPET 0.3.1, and our DFT code"}, "notes": ["The remaining notes are on the crystal's structure and ground state.", "The gap in r²SCAN is typically 20 to 30% too narrow, by our tests."], "caution": "The crystal's structure or ground state is in some doubt; see the notes after the results.", "structure": {"cell": {"a": 3.075, "c": 5.048}, "sites": [["Si", "2b", "1/3", "2/3", 0], ["C", "2b", "1/3", "2/3", 0.3758]], "relaxed_in": "r²SCAN", "starting_structure": "a measured one from the Crystallography Open Database"}, "ground_state": {"method": "r²SCAN", "program": "our DFT code", "energy_above_hull_meV_per_atom": 0, "magnetic_order": "none"}, "notes_on_the_results": {"notes": ["No barrier is given for interstitial C, since the search in the learned potential failed to reach the saddle of a hop that may decide the barrier, and a second search, in PET-OMat, gave no sound path either. So DFT had no sound path to calculate. The search ran in the learned potential PET-MAD, in a supercell of 72 atoms that repeats every 9.2 Å, with the crystal's lattice held. The interstitial and its saddles were then relaxed again in a cell of 216 atoms (13.7 Å), whose energies are given. The potential has no notion of charge. The interstitial is at (0.23, 0.45, 0.45), with 2 Si at 1.82 Å and 1 C at 1.29 Å. Energies are counted from the interstitial's lowest form. The lowest hops are one of 0.68 Å, with its saddle at 0.71 eV; one of 3.18 Å along ⟨1 −1 1⟩, at 1.85 eV. Of 20 candidate hops, 6 were followed to a saddle, and 4 of those proved to be several hops in a row. As the potential relaxes them, without DFT, the hops that it followed to a saddle cross the crystal in all three directions at 1.85 eV, which is at best an upper limit. That figure doesn't count as a value. Halfway along, and roughly relaxed by the potential in the smaller cell, one hop whose saddle wasn't reached lies at 0.25 eV. The search broke down there, so that is no result. Its band had its highest image at 8.91 eV when given up, which is no result either. The search was then repeated with PET-OMat as the potential. As the potential relaxes them, without DFT, the hops that it followed to a saddle cross the crystal in the ab plane at 1.41 eV, which is at best an upper limit. That figure doesn't count as a value. Halfway along, and roughly relaxed by the potential in the smaller cell, one hop whose saddle wasn't reached lies at 0.19 eV. The search broke down there, so that is no result. Its band had its highest image at 42.03 eV when given up, which is no result either. Every barrier, place, length and energy here, but the perfect crystal's, comes from structures that the learned potential relaxed and DFT didn't. Fixed settings of the search for hops, unless a run says otherwise: BFGS relaxes the defect's forms to 0.015 eV/Å or for 150 steps, whichever comes first. Each hop is first relaxed halfway along, in up to 5 of the roomiest ways past the atoms in between. Only hops that may bear on a barrier, and a few more, get a band, by one of those ways. Another way gets one only if its middle lies below that band's top, so a lower way can be missed. A band starts with 5 to 9 images between its ends, and has springs of 1 eV/Å² and the improved tangent. FIRE moves it to 0.3 eV/Å or for 25 steps, and then, with its top image climbing and looser limits for the others, to 0.04 eV/Å or for 80 steps. A band that passes a resting place is split there. A top image that hasn't settled is then moved on its own, by BFGS. A hop is given up if its ends relax to other places, if over 0.12 eV/Å is left on its top image, or if an atom jumps over 2.2 Å between images. In a larger cell BFGS relaxes each form and saddle to 0.01 eV/Å or for 110 steps, with a saddle kept from moving along its band. Any band still running 120 minutes into the search is stopped, and so is any relaxation at 180 minutes. Within one search, any second potential only recalculates the energies, with no atom moved, and its figures aren't given here.", "The remaining notes are on the crystal's structure and ground state.", "Another structure of this formula is level with the crystal within the error of its estimate. The estimate rests on a stored DFT result in VASP's r²SCAN, shifted by a fit to the scale of our DFT code's r²SCAN. Only the shift depends on a structure that a learned potential relaxed."]}, "run_times": {"this_calculation": ["The learned potential PET-MAD, relaxations and nudged elastic bands for an interstitial's hops, then single points of the smaller cell in PET-OMat (73 atoms, at least 6 paths, minima and saddles relaxed again with 217 atoms): 47 min on 16 vCPUs (AMD EPYC).", "The learned potential PET-OMat, relaxations and nudged elastic bands for an interstitial's hops, then single points of the smaller cell in PET-MAD (73 atoms, at least 8 paths, minima and saddles relaxed again with 217 atoms): 87 min on 16 vCPUs (AMD EPYC).", "Together these used 36 vCPU-hours."]}}